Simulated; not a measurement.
{"formula": "Mg0.938Zn0.062O", "space_group": "Fm-3m", "property": "random alloy", "of": {"alloy": "Mg1-xZnxO", "x": 0.062}, "method": {"name": "r²SCAN on a special quasirandom cell of 130 atoms, at 0 K and without the entropy of mixing; the gap is HSE06's without spin–orbit coupling, self-consistent on one k-point, plus what a dense mesh adds in the end members, and with degenerate band edges averaged", "program": "The DFT code, and icet 4.0 for the arrangement"}, "notes": ["In our tests two codes' mixing energies differed by up to 1.3 meV per atom, which here would be 0.05 eV in the interaction parameter.", "The cell holds only 4 Zn atoms, so it is a rough stand-in for a random alloy.", "The distances are means over each shared site's 6 nearest atoms.", "The formation energy is relative to hcp Mg, hcp Zn and O₂ molecules."], "caution": "Some of these results are doubtful; see the notes after them.", "structure": {"cell": {"a": 4.209}, "sites": [[{"Mg": 0.938, "Zn": 0.062}, "4a", 0, 0, 0], ["O", "4b", 0.5, 0.5, 0.5]], "relaxed_in": "r²SCAN", "starting_structure": "one between the relaxed MgO and ZnO, both begun in the structure of MgO, which is a measured one from the Crystallography Open Database"}, "values": {"band_gap_eV": 6.07, "band_gap_with_spin_orbit_eV": 6.06, "gap_type": null, "bowing_at_this_x_eV": null, "end_members_gaps_in_this_structure_eV": {"MgO": 6.54, "ZnO": 2.74}, "mixing_energy_meV_per_atom": -0.8, "interaction_parameter_eV_per_shared_site": -0.028, "formation_energy_eV_per_atom": -2.885, "density_g_per_cm3": 3.82, "volume_Å3_per_atom": 9.32, "volume_above_vegards_law_percent": 0.0, "mean_nearest_neighbour_distances_Å": {"Mg–O": 2.1, "Zn–O": 2.13}}, "ground_state": {"method": "r²SCAN", "program": "dft", "energy_above_hull_meV_per_atom": 6}, "notes_on_the_results": {"notes": ["The valence top has only 36% of its weight at Γ, unlike an end member's, so the gap counts as neither direct nor indirect. It may be narrower in a larger cell.", "The bowing has no value, since a band edge is unlike the end members'. Taken as they stand, the gaps would give 5.36 eV.", "That figure is of the gap at Γ, which is 6.54 eV in MgO and 3.96 in ZnO.", "Among measured and predicted phases the hull is of MgO (Fm-3m) and ZnO (P6_3mc), and lies 7 meV per atom below the end members in this structure, from which the mixing energy is taken.", "The structure is the supercell's average, in MgO's symmetry, and the atoms lie up to 0.03 Å from its sites. A learned potential took the relaxation's first steps, and DFT finished it."], "on_the_method": {"known_error": "In our tests on 19 crystals other than halides to which it gave over 6 eV, HSE06 missed the measured gap, mostly an edge of absorption, by 0.65 eV on average, and was usually too narrow."}}, "run_times": {"this_property": ["r²SCAN single point, 7 runs (2 atoms): from 5 s (8×8×8 k-mesh, spin-polarised) to 7 s (520 k-points) on 4 vCPUs, summing to 40 s.", "r²SCAN relaxation, 4 runs (2 atoms): from 4 s (432 k-points, 5 steps) to 5 s (7×7×7 k-mesh, 2 steps) on 4 vCPUs, summing to 19 s.", "r²SCAN relaxation (130 atoms, 2×2×2 k-mesh, 4 steps): 64 s on 16 vCPUs (AMD EPYC).", "r²SCAN single point with band energies, 6 runs (2 atoms): from 3 s (8×8×8 k-mesh, bands at 2 k-points) to 6 s (432 k-points, bands at 5 k-points) on 4 vCPUs, summing to 28 s.", "r²SCAN single point with band energies (130 atoms, 1 k-point, bands at 1 k-point): 15 s on 16 vCPUs (AMD EPYC).", "The learned potential PET-MAD, first guess at the structure, which DFT may not use (2 atoms): 15 s on 4 vCPUs (AMD EPYC).", "The learned potential PET-MAD, relaxations of the shaken end members, with the choice of their supercell (130 atoms): 50 s on 4 vCPUs (AMD EPYC).", "HSE06 single point with band energies, 4 runs (2 atoms, bands at 2 k-points): from 5 s (7×7×7 k-mesh) to 8 s (432 k-points) on 16 vCPUs (AMD EPYC), summing to 25 s.", "icet and the learned potential PET-MAD, search for a special quasirandom structure, and its relaxation to start DFT from (130 atoms): 37 s on 4 vCPUs (AMD EPYC).", "r²SCAN+SOC single point with band energies, 2 runs (2 atoms, 65 k-points, bands at 2 k-points): 5 s each on 4 vCPUs (AMD EPYC).", "HSE06 single point with unfolded bands (130 atoms, 1 k-point, bands at 1 k-point): 8.5 min on 16 vCPUs (AMD EPYC).", "Together these used 2.9 vCPU-hours.", "Its runs, timed or not, include those on its pure end members."]}}